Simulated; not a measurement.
{"formula": "YZr5Ru6", "space_group": "Cmmm", "property": "Mössbauer parameters", "of": {"nucleus": "99Ru"}, "method": {"name": "r²SCAN", "program": "dft", "known_error": "In our tests its isomer shifts missed 11 measured ones by 0.06 mm/s on average, of a range of 1.9."}, "notes": ["The parameters are for atoms at rest. Velocities are for the γ ray of 89.4 keV. The coupling is eQVzz, for the excited level's tabulated quadrupole moment Q of +231 mb (Stone, IAEA, INDC(NDS)-0833, 2021). A site's number counts its element's sites in the structure's order.", "The isomer shift is against Ru metal, from the density at the nucleus by a straight line that is fitted to the measured shifts of 11 sites. Four of those are complex ions, which we calculated in salts of our own choice. We haven't compared this nucleus's calculated couplings with measured ones."], "values": {"sites": {"Ru1": {"isomer_shift_mm_per_s": -0.07, "quadrupole_coupling_mm_per_s": 0.11, "Vzz_1e21_V_per_m2": 1.45, "asymmetry": 0.75, "Vzz_axis": "along a"}, "Ru2": {"isomer_shift_mm_per_s": -0.07, "quadrupole_coupling_mm_per_s": 0.08, "Vzz_1e21_V_per_m2": 1.0, "asymmetry": 0.43, "Vzz_axis": "at 16° to its shortest bond (to Zr)"}}, "mean_isomer_shift_mm_per_s": -0.07}, "structure": {"cell": {"a": 4.639, "b": 13.924, "c": 6.562}, "sites": [["Y", "2a", 0, 0, 0], ["Zr", "2d", 0, 0, 0.5], ["Zr", "4i", 0, 0.3326, 0], ["Zr", "4j", 0, 0.3333, 0.5], ["Ru", "4l", 0, 0.5, 0.2587], ["Ru", "8n", 0, 0.1701, 0.2537]], "relaxed_in": "r²SCAN", "starting_structure": "a calculated one from the Alexandria database"}, "ground_state": {"method": "r²SCAN", "program": "dft", "energy_above_hull_meV_per_atom": 11, "magnetic_order": "none"}, "notes_on_the_results": {"notes": ["At Ru1, a coarser mesh of k-points changes the quadrupole coupling by 0.02 mm/s.", "At Ru2, a coarser mesh of k-points changes the quadrupole coupling by 0.01 mm/s.", "By Löwdin's projections, Ru1's d orbitals hold 7.46 electrons, and dxy + dx²−y² − (dxz + dyz)/2 − dz² is −0.03, with z along the axis of Vzz; Ru2's d orbitals hold 7.44 electrons, and dxy + dx²−y² − (dxz + dyz)/2 − dz² is −0.03, with z along the axis of Vzz. These counts move charge from anions to cations, so they compare only between sites with like neighbours, and to about 0.03 electron. A positive imbalance makes Vzz more positive, but uneven p orbitals, which aren't counted, often outweigh it."]}, "run_times": {"this_property": ["r²SCAN single point with electric field gradients, 2 runs (12 atoms): 6 s (432 k-points) and 10 s (900 k-points) on 16 vCPUs (AMD EPYC).", "r²SCAN single point (12 atoms, 432 k-points): 9 s on 16 vCPUs (AMD EPYC).", "Together these used 6.7 vCPU-minutes."]}}